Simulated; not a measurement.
{"formula": "MnSO4", "space_group": "Pnma", "property": "altermagnetism and spin splitting", "method": {"name": "r²SCAN+U (U = 1.7 eV on Mn)", "program": "dft", "known_error": "Its classing of a given order agreed with a second analysis for all 137 antiferromagnets in our tests, and r²SCAN overstated the largest splitting by 40% in the one metal that we set against photoemission (Yang et al., arXiv:2405.12575)."}, "notes": ["In the calculated order, spins are opposed in all of the Mn–Mn pairs at 3.49 Å and in none at 4.83 Å. The real crystal's pattern can be another.", "The remaining notes are on the crystal's structure and ground state.", "In our tests on oxides of divalent Mn or Ni, the gap in r²SCAN with a U was mostly too narrow, by up to 1.8 eV.", "r²SCAN+U can choose the wrong magnetic order, or give one to a crystal that really has none."], "caution": "The crystal's structure or ground state is in some doubt; see the notes after the results.", "values": {"is_altermagnet": true, "largest_spin_moment_within_a_sphere_μB": 4.22, "wave_type": "d", "mean_splitting_in_the_top_1_eV_of_filled_states_eV": 0.006, "mean_splitting_in_the_bottom_1_eV_of_empty_states_eV": 0.007, "largest_splitting_in_those_filled_states_eV": 0.023, "is_clearly_below_other_sorts_of_order": true, "best_other_order_less_best_altermagnet_meV_per_magnetic_atom": 1.1}, "measured": ["Measured on MnSO4 (CrVO4 type): ordered moment 4.8 μB (for Mn, neutron diffraction).", "Measured on MnSO4 (orthorhombic, Cmcm): ordered moment 4.8 μB (for Mn, 4.2 K).", "Measured on MnSO4 (Cmcm): ordered moment 4.8 μB (for Mn, 4.2 K, neutron powder diffraction)."], "structure": {"cell": {"a": 8.852, "b": 6.98, "c": 4.832}, "sites": [["Mn", "4a", 0, 0, 0], ["S", "4c", 0.1796, 0.25, 0.4838], ["O", "4c", 0.1264, 0.25, 0.7759], ["O", "4c", 0.349, 0.25, 0.4734], ["O", "8d", 0.1272, 0.0747, 0.3469]], "relaxed_in": "r²SCAN+U (U = 1.7 eV on Mn)", "starting_structure": "a calculated one from the Open Quantum Materials Database"}, "ground_state": {"method": "r²SCAN+U", "program": "dft", "energy_above_hull_meV_per_atom": 0, "magnetic_order": "antiferromagnetic"}, "notes_on_the_results": {"notes": ["It is an altermagnet, of d-wave type. No translation or inversion takes one spin's atoms to the other's, but a twofold screw rotation does. So the two spins' bands are split, with a sign that changes across two surfaces through Γ. Of the orders that were searched, the best that isn't an altermagnet lies 1.1 meV per Mn higher. That compares the best order of each sort on the structure and k-points of the search's rougher runs, and so leaves out what each gains by relaxing. An order that alternates from cell to cell is no altermagnet. For each of the 7 distinct ways to double the cell, the one that is most like this order was also run, with no atom moved from this order's own relaxed structure. The lowest of those, which alternates across the (100) planes, lies 1.1 meV per Mn higher. The energy that is given for the best other order counts the lowest of the doubled cells too.", "The splittings leave out spin–orbit coupling, and are between each band and the same band of the other spin at its k-point. A mean splitting is over a mesh of 251 k-points that is skewed to keep off the planes where symmetry allows no splitting. The largest splitting found in the top 1 eV of the filled states is 0.023 eV, between −0.65 and −0.63 eV from the valence top, at a point near k = (0.31, 0.25, 0.3). Bands are paired in order of energy, which understates a splitting where they cross. Here k is in the reciprocal axes of the conventional cell.", "The remaining notes are on the crystal's structure and ground state.", "In rougher runs, whose k-points may differ, another magnetic order lies only 2.7 meV per Mn above the one that is given, and has a gap in r²SCAN+U that is about 0.4 eV narrower."]}, "run_times": {"this_property": ["r²SCAN+U single point with band energies (24 atoms, 144 k-points, bands at 125 k-points, spin-polarised): 46 s on 16 vCPUs (AMD EPYC).", "r²SCAN+U single point, 8 runs (spin-polarised): from 12 s (24 atoms, 96 k-points) to 43 s (48 atoms, 48 k-points) on 16 vCPUs (AMD EPYC), summing to 3.7 min.", "Together these used 72 vCPU-minutes."]}}